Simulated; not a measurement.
{"formula": "Cs2PdF6", "space_group": "Fm-3m", "property": "lattice thermal conductivity", "of": {"temperature_K": 300}, "method": {"name": "the phonons' Boltzmann equation with three-phonon, four-phonon and isotope scattering, and wave-like tunnelling between branches, on forces from r²SCAN", "program": "The DFT code, phono3py 4.13 and FourPhonon 1.3, with our own scripts for the force constants", "known_error": "In our tests near 300 K, some in PBEsol, crystals that were too anharmonic for this method or had imaginary modes came out at 0.3 to 4 times the measured value."}, "notes": ["Wavevectors q are in the reciprocal axes of the conventional cell.", "The remaining notes are on the crystal's structure and ground state.", "In our tests on compounds of Rh, Ir, Pd, Pt or Au with oxygen or a halogen, the gap in r²SCAN was typically 30 to 50% narrower than HSE06's, which may itself be too wide."], "caution": "Some of these results are doubtful; see the notes after them.", "structure": {"cell": {"a": 9.012}, "sites": [["Cs", "8c", 0.25, 0.25, 0.25], ["Pd", "4a", 0, 0, 0], ["F", "24e", 0.213, 0, 0]], "relaxed_in": "r²SCAN", "starting_structure": "a measured one from the Crystallography Open Database"}, "values": {"conductivity_W_per_m_K": null}, "ground_state": {"method": "r²SCAN", "program": "dft", "energy_above_hull_meV_per_atom": 0, "magnetic_order": "none"}, "notes_on_the_results": {"notes": ["The conductivity isn't settled, since at 300 K the calculated widths of its phonons are on average 13.6% of their frequencies, and we trust this perturbation theory only up to 8%. Without four-phonon scattering, whose calculated rates are unsure once they are so high, the mean width would be 1.7%. The fitted force constants give no imaginary phonon.", "The solution itself came to 0.99 W/(m K), as a mean over directions. That and the figures below may be far off, and count as no values. In our tests, crystals that were too anharmonic mostly came out at 0.4 to 0.9 times their measured conductivities, but CuI at 4 times. The force constants were fitted to the forces in 56 randomly displaced supercells, with Born charges found by perturbation theory with r²SCAN.", "The heat capacity is 1.76 MJ/(m³ K). In displacements as large as classical thermal motion's, the cubic forces are 20% of the harmonic ones. The strongest bonds set that figure, which says little of a loosely held atom. Over all the modes, most of which carry little heat, the phonons' widths are on average 13.6% of their frequencies, and would be 1.7% without four-phonon scattering. Four-phonon collisions make 22% of the scattering of those that carry the heat.", "Half of the heat is carried by phonons below 29 cm⁻¹, and nine tenths below 63, in a spectrum that reaches 613 and whose widest gap runs from 287 to 533. Half is carried by free paths of over 9.6 nm, in modes that hold 1.5% of the heat capacity. Half is carried by phonons that are faster than 1.3 km/s, and half by those that live longer than 5.3 ps. These medians follow whichever modes still carry the heat, so more scattering can raise them.", "By frequency, in steps of 10 cm⁻¹ from zero, the shares of the heat are 11, 24, 16, 17, 12, 7, 8 and 2%, with 3% above 80. By branch, counted from the lowest at each wavevector, the first 6 carry 27, 27, 28, 1, 5 and 8%, and the other 21 together 4%.", "These are the 8 modes with the largest shares of the heat on this mesh of 1,331 wavevectors, each with its number of equivalent wavevectors, its frequency, speed and lifetime, and their joint share: branch 3 at q = (2/11, 0, 0), ×6, 17 cm⁻¹, 2.4 km/s, 41 ps, 5.4%; branch 3 at q = (1/11, 1/11, 1/11), ×8, 14 cm⁻¹, 2.5 km/s, 26 ps, 5.0%; branch 1 at q = (1/11, 1/11, 1/11), ×8, 8 cm⁻¹, 1.3 km/s, 82 ps, 4.2%; branch 2 at q = (1/11, 1/11, 1/11), ×8, 8 cm⁻¹, 1.3 km/s, 82 ps, 4.2%; branch 3 at q = (3/11, 1/11, 1/11), ×24, 27 cm⁻¹, 2.3 km/s, 7.2 ps, 2.6%; branch 1 at q = (2/11, 2/11, 0), ×12, 12 cm⁻¹, 1.3 km/s, 40 ps, 2.3%; branch 2 at q = (3/11, 1/11, 1/11), ×24, 15 cm⁻¹, 1.3 km/s, 19 ps, 2.3%; branch 3 at q = (2/11, 2/11, 0), ×12, 23 cm⁻¹, 2.4 km/s, 9.9 ps, 2.0%. The modes nearest Γ also stand for the longer waves that the mesh misses, so their shares, and those of the lowest frequencies, depend on the mesh. The four-phonon rates are sampled at random, so the lifetime and share of a mode that is scattered mostly that way can be far off.", "It would be 41% higher without four-phonon scattering, the same with one isotope of each element, and the same by relaxation times, which treat every collision as resisting the flow. Tunnelling between modes gives 21% of it, or 0.20 W/(m K), which is left out of the shares of the heat above. Our own correction for the longest sound waves, which phono3py's mesh samples poorly, gives 8% of the conductivity. In grains of 100 nm, whose walls scatter every phonon, it is 0.84 W/(m K), or 85% as much. That includes 0.20 W/(m K) of tunnelling, which was calculated again with the walls' scattering added to the modes' widths. Of the heat in those grains, tunnelling aside, half is carried below 35 cm⁻¹ and nine tenths below 66, and the lowest three branches carry 79%. Tunnelling isn't calculated again for the mean values without four-phonon scattering and with one isotope of each element, but is held at 0.20 W/(m K).", "By the fitted force constants, the lowest optical mode at Γ is 63 cm⁻¹, with 100% of its kinetic energy on Cs; and the lowest mode of the waves that double the cell, at L, is 31 cm⁻¹, moving the atoms mostly across the wavevector, with 51% of its kinetic energy on Cs, 24% on F and 24% on Pd. Under 40 cm⁻¹ the fit can be off by tens of cm⁻¹, and can hide a weak instability. A mode can be low because its atoms are heavy, so these shares needn't show which atom is held most loosely.", "At 300 K its phonons are strongly damped. Heat then also shifts their frequencies, which is left out, and can change the value by a third or more.", "A separate calculation of its harmonic spectrum, by frozen waves, found no imaginary mode at its own wavevectors."]}, "run_times": {"this_property": ["Drawing of randomly displaced supercells: 1 s on 4 vCPUs (Intel Xeon).", "r²SCAN single point, 48 runs: from 10 s (27 atoms, 4 k-points) to 27 s (36 atoms, 2×2×2 k-mesh) on 4 vCPUs (AMD EPYC), summing to 14 min.", "r²SCAN single point, 12 runs (45 atoms): from 9 s (2×2×2 k-mesh) to 15 s (12 k-points) on 16 vCPUs (AMD EPYC), summing to 2.1 min.", "r²SCAN DFPT permittivity and Born charges with their ground state (9 atoms, 5×5×5 k-mesh, further k-points of its own for the field's response): 20 s on 4 vCPUs (AMD EPYC).", "phono3py and FourPhonon, phonon Boltzmann transport with three-phonon scattering and randomly sampled four-phonon processes, after a fit of force constants to given forces (9 atoms, 1,331 three-phonon q-points): 51 s on 16 vCPUs (AMD EPYC).", "Together these used 1.8 vCPU-hours."]}}